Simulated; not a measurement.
{"formula": "Fe3B2", "space_group": "Immm", "property": "magnetic ground state among collinear orders", "method": {"name": "r²SCAN", "program": "dft", "known_error": "On metals of V to Ni other than oxides and halides in our tests, it told rightly whether a magnet has a net moment or is an antiferromagnet in 82 of 96, made strong magnets' net moments 14% too large on average, and gave moments to 13 of 22 that have no magnetic order. Its competing phases and elements may have used any of our builds. Put on one zero, their energies agreed within 0.13 meV per atom in nine of ten, but about one magnetic run in fifty ended in another state."}, "notes": ["The moments are spins alone, and a site's is that within a sphere whose radius is about 0.4 of its atom's shortest bond.", "A label such as Fe1 counts that element's sites, in the structure's order.", "Moments that are too large can reverse the polarisation's sign, as they do in iron.", "r²SCAN puts the magnetic metals Cr, Fe and Co too low in energy beside many of their compounds, so one that has been made can seem unstable, most of all where that element is among its competing phases.", "In our tests r²SCAN made most magnetic metals' net moments too large, a few by over half. A weak moment can be several times too large, and even a large one may not be real."], "caution": "Some of these results are doubtful; see the notes after them.", "structure": {"cell": {"a": 3.021, "b": 4.556, "c": 6.507}, "sites": [["Fe", "2a", 0, 0, 0], ["Fe", "4j", 0.5, 0, 0.2933], ["B", "4h", 0, 0.1898, 0.5]], "relaxed_in": "r²SCAN", "starting_structure": "a calculated one from the Alexandria database"}, "values": {"magnetic_order": "ferromagnetic", "kind_of_order_is_decided_in_this_method": true, "net_moment_μB_per_formula_unit": 6.9, "magnetisation_T": 1.8, "site_moments_μB": {"Fe1": 2.23, "Fe2": 2.47, "B": -0.08}, "spin_polarisation_at_fermi_level_percent": -40, "list_of_orders": [{"order": "parallel spins", "energy_meV_per_magnetic_atom": 0}, {"order": "spins opposed in none of the Fe1–Fe2 pairs at 2.43 Å, half at 2.64 Å and all of the Fe2–Fe2 pairs at 2.69 Å", "energy_meV_per_magnetic_atom": 79}, {"order": "spins opposed in none of the Fe1–Fe2 pairs at 2.43 Å, half at 2.64 Å and none of the Fe2–Fe2 pairs at 2.69 Å", "energy_meV_per_magnetic_atom": 100}, {"order": "spins opposed in all of the Fe1–Fe2 pairs at 2.43 Å, all at 2.64 Å and none of the Fe2–Fe2 pairs at 2.69 Å", "energy_meV_per_magnetic_atom": 257}]}, "ground_state": {"method": "r²SCAN", "program": "dft", "energy_above_hull_meV_per_atom": 85}, "notes_on_the_results": {"notes": ["By their coarse meshes of k-points, the list's energies can be several meV off.", "The polarisation is averaged over about 0.1 eV, and is negative since it favours the minority spin.", "The crystal lies 85 meV per atom above another structure of this formula, one from OQMD in space group P4/mbm.", "This is the lowest state found from 18 collinear starts. The list's distances and energies, per Fe, are from rougher runs with fewer k-points, on the structure relaxed from parallel spins. With the two compared states relaxed and with the full k-points, the best other state lies 54 meV per Fe higher. The list leaves out further states, from +167 up.", "The best other state, which lay at +79 meV per Fe in the rougher runs, has relaxed into a structure that differs from the ground state's by a strain of up to 5.3% and shifts of up to 0.08 Å. A start with parallel spins that is relaxed from there reaches no clearly lower form."]}}